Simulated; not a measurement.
{"formula": "ZrS", "space_group": "P6_3/mmc", "property": "electric field gradients and quadrupole couplings", "method": {"name": "r²SCAN", "program": "dft", "known_error": "In our tests on 74 crystals, 83 quadrupole couplings of various elements lay typically 10% from the measured ones, and within 25% four times in five, though small ones can be far off."}, "notes": ["The gradients are for atoms at rest. Vzz is the tensor's principal value of largest size. A coupling is the size of eQVzz/h, for the isotope's tabulated quadrupole moment Q (Stone, IAEA, INDC(NDS)-0833, 2021)."], "caution": "Some of these results are doubtful; see the notes after them.", "values": {"sites": {"Zr": {"Vzz_1e21_V_per_m2": -1.67, "asymmetry": 0.0, "isotope": "91Zr", "quadrupole_coupling_size_MHz": 7.11, "highest_NQR_line_MHz": 2.13}, "S": {"Vzz_1e21_V_per_m2": 3.16, "asymmetry": 0.0, "Vzz_axis": "along c", "isotope": "33S", "quadrupole_coupling_size_MHz": 5.3, "highest_NQR_line_MHz": 2.65}}}, "structure": {"cell": {"a": 3.403, "c": 7.069}, "sites": [["Zr", "2a", 0, 0, 0], ["S", "2c", "1/3", "2/3", 0.25]], "relaxed_in": "r²SCAN", "starting_structure": "a calculated one from the Alexandria database"}, "ground_state": {"method": "r²SCAN", "program": "dft", "energy_above_hull_meV_per_atom": 104, "magnetic_order": "none"}, "notes_on_the_results": {"notes": ["By Löwdin's projections, S's p orbital along the axis of Vzz holds 1.50 electrons, and the two across it 1.55 each on average. These counts move charge from anions to cations, so they compare only between sites with like neighbours, and to about 0.03 electron. In our tests an imbalance of under 0.2 electron followed the gradient poorly.", "At Zr, a coarser mesh of k-points may change the gradient by up to a quarter, or by 0.04 × 10²¹ V/m² where it is small.", "The remaining notes are on the crystal's structure and ground state.", "The crystal lies 104 meV per atom above another structure of this formula, one built by analogy with a form of HfS, in space group P-6m2."]}, "run_times": {"this_property": ["r²SCAN single point with electric field gradients (4 atoms, 17,424 k-points): 8 s on 16 vCPUs (AMD EPYC).", "r²SCAN single point with electric field gradients (4 atoms, 6,912 k-points): 13 s on 4 vCPUs (AMD EPYC).", "r²SCAN single point (4 atoms, 4,000 k-points): 12 s on 4 vCPUs (AMD EPYC).", "Together these used 3.8 vCPU-minutes."]}}